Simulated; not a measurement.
{"formula": "Bi2MnS4", "space_group": "Fd-3m", "property": "band gap and magnetic moments under pressure", "method": {"name": "r²SCAN+rVV10, from cells of slightly less and more volume with the shape and atoms relaxed, at 0 K", "program": "dft", "known_error": "In our tests of r²SCAN on nine mostly stiff crystals without moments, the gap's dE/d ln V was on average 1.0 eV from the measured one and its dE/dP 7 meV per GPa, though a soft crystal's error per GPa can be many times that, and those tests say nothing of a magnet's slopes."}, "notes": ["The slopes leave out spin–orbit coupling, which can change them.", "The remaining notes are on the crystal's structure and ground state.", "Without spin–orbit coupling, the gap in r²SCAN+rVV10 of a compound of Pb, Bi or Po can be far wider than the real one, as it is in PbTe and Bi₂Te₃.", "With spin–orbit coupling a gap in r²SCAN+rVV10 is usually too narrow, so it needn't be nearer the real one than the gap without.", "r²SCAN+rVV10 can choose the wrong magnetic order, or give one to a crystal that really has none."], "caution": "Some of these results are doubtful; see the notes after them.", "structure": {"origin_choice": 2, "cell": {"a": 11.227}, "sites": [["Bi", "16c", 0, 0, 0], ["Mn", "8b", 0.375, 0.375, 0.375], ["S", "32e", 0.2505, 0.2505, 0.2505]], "relaxed_in": "r²SCAN+rVV10", "starting_structure": "a calculated one from the Alexandria database"}, "values": {"gap_slope_with_pressure_meV_per_GPa": -17.6, "gap_slope_with_log_volume_eV": 1.13, "least_direct_gap_slope_with_log_volume_eV": 0.49, "log_moment_slope_with_log_volume": 0.15, "hydrostatic_bulk_modulus_GPa": 64.2}, "ground_state": {"method": "r²SCAN+rVV10", "program": "dft", "energy_above_hull_meV_per_atom": 49, "band_gap_eV": 1.83, "band_gap_with_spin_orbit_eV": 1.45, "magnetic_order": "antiferromagnetic"}, "notes_on_the_results": {"notes": ["With 2% less and more volume (steps of 0.02 in ln V), and the shape and atoms relaxed, in the same magnetic order, the pressure changes by +1.33 and −1.23 GPa, which is a bulk modulus of 64.2 GPa.", "The r²SCAN+rVV10 gap changes by −26 meV when squeezed and by +19 meV when stretched, so dE/d ln V is 1.13 eV and dE/dP is −17.6 meV per GPa.", "The least direct gap changes by −12 meV when squeezed and by +8 meV when stretched, so its dE/d ln V is 0.49 eV and its dE/dP is −7.7 meV per GPa.", "The integral of the spin density's size, which is 0.70 μB per atom, changes by −0.32% when squeezed and by +0.29% when stretched, so d ln m/d ln V is 0.15.", "A slope of under 1 eV in the volume is within the method's error, so even its sign is unsure.", "The remaining notes are on the crystal's structure and ground state.", "Another structure of this formula, one built by analogy with a form of MnSb₂S₄, in space group C2/m, lies 49 meV per atom below the crystal."]}, "run_times": {"this_property": ["r²SCAN+rVV10 relaxation in a fixed cell, 3 runs (14 atoms, 5×5×5 k-mesh, spin-polarised): from 12 s (1 step) to 15 s (2 steps) on 16 vCPUs (AMD EPYC), summing to 41 s.", "r²SCAN+rVV10 single point with band energies, 3 runs (14 atoms, 5×5×5 k-mesh, bands at 10 k-points, spin-polarised): 12 to 13 s each on 16 vCPUs (AMD EPYC), summing to 38 s.", "Together these used 21 vCPU-minutes."]}}